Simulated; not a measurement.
{"formula": "YMg2", "space_group": "P6_3/mmc", "property": "relaxed structure and formation energy", "method": {"name": "r²SCAN", "program": "dft", "known_error": "On alloys and other crystals with few anions or none in our tests, it missed measured formation enthalpies by 0.05 eV per atom and volumes by 1.5% on average."}, "notes": ["A learned potential took the relaxation's first steps, and DFT finished it. No distortion of lower symmetry was looked for, except any that an order of spins or orbitals brings, so the crystal may be unstable against one.", "The hull is built from a list of measured and predicted phases of these elements, in the same method. Most of those were relaxed by a learned potential and then loosely by DFT, which in a few left the potential's cell as it was.", "In our tests the cohesive energies of 22 transition metals missed by 0.4 eV per atom on average, and a compound carries its elements' errors in proportion.", "The states at the Fermi level are averaged over about 0.1 eV.", "A label such as Mg1 counts that element's sites, in the structure's order.", "The formation energy is relative to hcp Y (ferromagnetic in r²SCAN, unlike the real metal; the moments lower it by about 40 meV per atom) and hcp Mg.", "The relaxed crystal is itself among the listed phases, one from the Materials Project."], "caution": "Some of these results are doubtful; see the notes after them.", "structure": {"cell": {"a": 6.051, "c": 9.866}, "sites": [["Y", "4f", "1/3", "2/3", 0.0652], ["Mg", "2a", 0, 0, 0], ["Mg", "6h", 0.8291, 0.6582, 0.25]], "relaxed_in": "r²SCAN", "before_relaxation": {"source": "a measured one from the Crystallography Open Database", "space_group": "P6_3/mmc", "cell": {"a": 6.02, "c": 9.74}, "sites": [["Y", "4f", "1/3", "2/3", 0.063], ["Mg", "2a", 0, 0, 0], ["Mg", "6h", 0.833, 0.666, 0.25]]}}, "values": {"formation_energy_eV_per_atom": -0.108, "energy_above_hull_meV_per_atom": 0, "cohesive_energy_eV_per_atom": 2.62, "band_gap_eV": 0.0, "states_at_fermi_level_per_eV_per_atom": 0.9, "unenhanced_sommerfeld_coefficient_mJ_per_K2_per_mol_of_atoms": 2.13, "density_g_per_cm3": 2.92, "volume_Å3_per_atom": 26.07, "magnetic_order": "none", "dimensions_of_bonding": 3, "is_polar": false, "nearest_neighbours_Å": {"Mg–Mg": 2.95, "Y–Mg": 3.53}, "neighbours": {"Y": "12 Mg (6 at 3.53 and 6 at 3.55 Å) and 4 Y (1 at 3.65 and 3 at 3.72 Å)", "Mg1": "6 Mg at 3.05 Å and 6 Y at 3.55 Å [icosahedron]", "Mg2": "6 Mg (2 at 2.95, 2 at 3.05 and 2 at 3.10 Å) and 6 Y (4 at 3.53 and 2 at 3.55 Å) [icosahedron]"}, "lowest_mixture_of_other_formulas": [{"formula": "YMg3", "space_group": "Fm-3m", "share_of_atoms": 0.667, "formation_energy_eV_per_atom": -0.097, "structure_is_from": "the Materials Project"}, {"formula": "YMg", "space_group": "Pm-3m", "share_of_atoms": 0.333, "formation_energy_eV_per_atom": -0.112, "structure_is_from": "the Materials Project"}], "energy_above_that_mixture_meV_per_atom": -6}, "measured": ["Measured at an unlisted temperature: a = 6.020 Å and c = 9.740 Å (Dopovidi Akademii Nauk Ukrains'koi RSR, page 766, 1964; COD 1538856). The relaxed volume is 2.3% larger. In the measured cell, the relaxed fractional coordinates put every atom within 0.05 Å of its measured place.", "Measured: formation enthalpy -36.01 kJ/mol, or -0.1244 eV/atom (calorimetry).", "Measured: formation enthalpy -36.01 kJ/mol (calorimetry).", "Measured: formation enthalpy -42.61 kJ/mol, or -0.1472 eV/atom (calorimetry).", "Measured: volume 25.65 Å³/atom (diffraction).", "Measured: volume 25.47 Å³/atom (diffraction)."], "notes_on_the_results": {"notes": ["Another structure of this formula, one from the Materials Project in space group Fd-3m, lies 1 meV per atom below the crystal, which counts as a tie, and has nearly the same volume.", "No lower state came from starting with parallel or opposed spins."]}, "run_times": {"relaxation_and_ground_state": ["r²SCAN single point, 12 runs (12 atoms): from 6 s (144 k-points, light settings) to 68 s (144 k-points, spin-polarised, light settings) on 4 vCPUs (AMD EPYC), summing to 8.0 min.", "r²SCAN single point, 4 runs (24 atoms, 72 k-points, spin-polarised, light settings): 49 s to 1.9 min each on 16 vCPUs (AMD EPYC), summing to 5.3 min.", "r²SCAN relaxation (12 atoms, 144 k-points, 4 steps): 18 s on 16 vCPUs (Intel Xeon).", "r²SCAN single point with band energies (12 atoms, 196 k-points, bands at 88 k-points): 15 s on 16 vCPUs (Intel Xeon).", "Together these used 2.1 vCPU-hours."]}}